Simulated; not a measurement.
{"formula": "NiNb3(PO4)6", "space_group": "P1", "property": "refractive index and optical absorption", "method": {"name": "r²SCAN+U by independent particles, moved to HSE06's gap, without excitons, local fields, phonons or spin–orbit coupling", "program": "dft", "known_error": "We have no test on magnets, and in our tests on 54 other crystals with direct gaps over 1.2 eV, it missed the refractive index measured below the gap by 3% on average."}, "notes": ["HSE06 can hold up moments and open a false gap in a compound that is really a metal, as many with one d electron or a mixed valence are.", "The onsets share the error of HSE06's gap. In our tests on 44 magnetic insulators of 3d metals, HSE06 missed the measured gap, mostly an edge of absorption, by 0.7 eV on average, and was usually too wide.", "Coordinates of k are in the reciprocal axes of the conventional cell.", "The remaining notes are on the crystal's structure and ground state.", "In our tests on oxides, the gap in r²SCAN with a U missed measured ones by 0.5 eV on average, and was about as often too wide as too narrow.", "r²SCAN+U can choose the wrong magnetic order, or give one to a crystal that really has none.", "With a U, an order of the d orbitals can distort a crystal far more than it really does."], "caution": "Some of these results are doubtful; see the notes after them.", "values": {"refractive_index_at_long_wavelengths": 1.86, "electronic_permittivity": 3.48, "refractive_index_at_589_nm": 2.08, "refractive_index_at_589_nm_by_polarisation": {"at 49° from b": 1.86, "at 27° from a": 2.14, "at 27° from c": 2.23}, "birefringence_at_long_wavelengths": 0.135, "birefringence_at_589_nm": 0.367, "abbe_number": null, "onset_of_direct_absorption_at_1_per_μm_eV": 2.11, "onset_above_band_gap_eV": 0.05, "onset_of_direct_absorption_at_10_per_μm_eV": 2.61, "direct_absorption_at_589_nm_per_μm": 0.88, "efficiency_of_an_ideal_solar_cell_0.5_μm_thick_by_direct_absorption_percent": 18.2}, "structure": {"cell": {"a": 8.495, "b": 8.541, "c": 8.846, "alpha": 61.44, "beta": 89.73, "gamma": 60.43}, "sites": [["Ni", "1a", 0, 0, 0], ["Nb", "1a", 0.2113, 0.5693, 0.645], ["Nb", "1a", 0.4933, 0.0089, 0.4874], ["Nb", "1a", 0.7068, 0.5782, 0.1316], ["P", "1a", 0.1033, 0.0702, 0.2999], ["P", "1a", 0.3087, 0.07, 0.8205], ["P", "1a", 0.373, 0.5144, 0.3063], ["P", "1a", 0.6125, 0.5014, 0.8136], ["P", "1a", 0.8243, 0.8029, 0.3036], ["P", "1a", 0.8824, 0.8064, 0.8145], ["O", "1a", 0.0707, 0.669, 0.7883], ["O", "1a", 0.1199, 0.0479, 0.1401], ["O", "1a", 0.1361, 0.8725, 0.4735], ["O", "1a", 0.1486, 0.0383, 0.8392], ["O", "1a", 0.1965, 0.682, 0.1516], ["O", "1a", 0.2575, 0.2845, 0.7946], ["O", "1a", 0.2603, 0.1006, 0.337], ["O", "1a", 0.3512, 0.4968, 0.4858], ["O", "1a", 0.3524, 0.0823, 0.6469], ["O", "1a", 0.4413, 0.2932, 0.3397], ["O", "1a", 0.4446, 0.4808, 0.7864], ["O", "1a", 0.4932, 0.8901, 0.9791], ["O", "1a", 0.5435, 0.5367, 0.2787], ["O", "1a", 0.5571, 0.7171, 0.6418], ["O", "1a", 0.5988, 0.5355, 0.9715], ["O", "1a", 0.6358, 0.9267, 0.3354], ["O", "1a", 0.7238, 0.9265, 0.6409], ["O", "1a", 0.7997, 0.323, 0.8406], ["O", "1a", 0.8134, 0.6493, 0.2657], ["O", "1a", 0.8418, 0.9718, 0.1501], ["O", "1a", 0.8549, 0.6417, 0.9682], ["O", "1a", 0.8743, 0.9679, 0.8453], ["O", "1a", 0.913, 0.2703, 0.2651], ["O", "1a", 0.9825, 0.659, 0.4823]], "relaxed_in": "r²SCAN+U (U = 2.4 eV on Ni)", "starting_structure": "a calculated one from the Materials Project"}, "ground_state": {"method": "r²SCAN+U", "program": "dft", "energy_above_hull_meV_per_atom": 12, "magnetic_order": "ferromagnetic", "kind_of_order_is_decided_in_this_method": false}, "notes_on_the_results": {"notes": ["Every transition is moved up by 1.54 eV, which makes the least direct gap 2.06 eV, as in HSE06. That is also its band gap.", "The transition across r²SCAN+U's least direct gap, at a point near k = (0, 0.36, 0), is forbidden or nearly so: its Kane energy 2|p|²/m is under 0.01 eV. No transition at that point up to 3.0 eV higher has a mean Kane energy of 1 eV.", "Some polarisation reaches 1 per μm at 2.08 eV, and at 2.21 eV all of them do, a spread of 0.13 eV. The first polarisation lies at 33° from c and the last at 34° from b, 63° apart.", "Up to 9 eV, the mean ε₂, smoothed, has peaks of 1.6 at 2.7 eV, 0.28 at 4.3 eV and 4.0 at 5.9 eV.", "Light of 589 nm lies above the direct gap, so the index there is the real part of a complex one, which we haven't tested and which can change fast with the wavelength. The mean index rises by 0.2596 from 656 to 486 nm, for an Abbe number of 4.2, which doesn't count, since the crystal absorbs at or near those wavelengths.", "Sunlight (AM1.5G) offers 13.3 mA/cm² above the band gap of 2.06 eV, of which a film 500 nm thick on a mirror, with no reflection at its front, absorbs 11.3. With only the radiative loss of a perfect absorber with that gap, a film's efficiency would be 18.2%. That is as uncertain as the absorption near the edge.", "The shift exceeds the gap that it corrects, so the strength of the absorption near the edge is uncertain. Where that absorption is strong, the index is uncertain too, even at long wavelengths. In a magnet one shift for all transitions is crude, and those within an ion's own shell, which colour many such crystals, are missing.", "The remaining notes are on the crystal's structure and ground state.", "The crystal's relaxation began in space group R3 with 34 atoms in the primitive cell, and didn't keep that symmetry.", "The magnetic order is undecided, since the lowest states are too close to rank with confidence. The spins lie 8.5 Å or more apart and hardly couple, so they would be paramagnetic at all but the lowest temperatures."]}, "run_times": {"this_property": ["HSE06 single point with band energies (34 atoms, 3×3×3 k-mesh, bands at 10 k-points, spin-polarised): 3.5 min on 32 vCPUs (AMD EPYC).", "r²SCAN+U single point with independent-particle optics, 2 runs (34 atoms, 108 k-points, spin-polarised): 7.1 min (1 k-point for the optics, 64 empty bands) and 84 min (121 empty bands) on 16 vCPUs (AMD EPYC).", "Together these used 26 vCPU-hours."]}}